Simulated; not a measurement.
{"formula": "NbHBr6", "space_group": "P-1", "property": "orbital make-up of the electronic states", "method": {"name": "r²SCAN+rVV10, with Löwdin's projections of the states", "program": "our DFT code", "known_error": "In our tests on 61 crystals, our DFT code and VASP agreed within 0.05 eV on a centre and 1 point on a share nine times in ten, but another choice of orbitals often changes a share by 10 to 60% of itself, and typically moves a centre by 0.1 eV, or by 0.3 for an early metal's d and 0.7 for a metal's p."}, "notes": ["Our DFT code projects the states on free atoms' orbitals, made orthogonal by Löwdin's method, and our own script averages over energy, so counts and shares are approximate.", "A shell's centre is the mean energy of the middle 80% of its filled states, over all its element's atoms, and its marks are the means around their 10% and 90% points. Its count includes its share of the bonds, so a formally empty shell has one too.", "Energies are from the valence-band top, and states are counted down to −12 eV, or −17 for Nb 4d and Br 4p. A shell may have gaps between its marks, so its centre is a mean and needn't be a level. Weight in a distant band can pull a mark far out, and the centre too.", "The shares of the highest filled and the lowest empty state are means over any states that are degenerate with them. Those within 0.3 eV can differ, since a flatter band nearby can outweigh that state.", "The rest of the states lies in shells that aren't named, such as most elements' outer s, or in no orbital, as between the atoms. Most metals' empty p shells aren't projected on, so their neighbours' counts and shares take in part of that weight.", "These states are calculated without spin–orbit coupling, which would split Br 4p.", "The remaining notes are on the crystal's structure and ground state.", "The gap of a halide in r²SCAN+rVV10 is typically 25 to 35% too narrow, by our tests."], "values": {"filled_shells": {"Nb 4d": {"electrons_per_atom": 3.6, "centre_eV": null, "lower_mark_eV": null, "upper_mark_eV": -1.6}, "H 1s": {"electrons_per_atom": 0.6, "centre_eV": -5.65, "lower_mark_eV": -5.8, "upper_mark_eV": -4.2}, "Br 4p": {"electrons_per_atom": 5.2, "centre_eV": -1.84, "lower_mark_eV": -3.8, "upper_mark_eV": -0.4}}, "shares_within_0.3_eV_of_the_valence_band_top_percent": {"Br 4p": 99}, "shares_within_0.3_eV_of_the_conduction_band_bottom_percent": {"Nb 4d": 68, "Br 4p": 29, "H 1s": 1, "the rest": 2}, "shares_of_the_highest_filled_state_percent": {"Br 4p": 100}, "shares_of_the_lowest_empty_state_percent": {"Nb 4d": 72, "Br 4p": 24, "H 1s": 2, "the rest": 2}}, "structure": {"cell": {"a": 6.552, "b": 6.509, "c": 6.416, "alpha": 101.3, "beta": 96.13, "gamma": 120.4}, "sites": [["Nb", "1a", 0, 0, 0], ["H", "1d", 0.5, 0, 0], ["Br", "2i", 0.086, 0.3914, 0.2512], ["Br", "2i", 0.2337, 0.2366, 0.7595], ["Br", "2i", 0.4025, 0.0679, 0.2238]], "relaxed_in": "r²SCAN+rVV10", "starting_structure": "a calculated one from the Alexandria database"}, "ground_state": {"method": "r²SCAN+rVV10", "program": "our DFT code", "energy_above_hull_meV_per_atom": 39, "magnetic_order": "none"}, "notes_on_the_results": {"notes": ["Part of Nb 4d lies far down, among the s bands, which pull its lower mark down to −9.1 eV, and can pull its centre too, which comes out at −3.08 eV, so neither is given as a value."]}, "run_times": {"this_property": ["Our DFT code, r²SCAN+rVV10 single point with density of states (8 atoms, 100 k-points, 900-point k-mesh for the density of states): 39 s on 16 vCPUs (Intel Xeon)."]}}